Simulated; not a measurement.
{"defect": "interstitial H", "place": "1.4 Å into the Si from interface 1, Si(001) under SiO₂", "stack": "SiO₂ on Si(001) (model 2)", "series": ["an interstitial at one place by the interface (at atom O238) in a stack of SiO₂ on Si(001) (model 2), by its element", "interstitial H in a stack of SiO₂ on Si(001) (model 2), by its depth at interface 1, Si(001) under SiO₂"], "model": "The clean cell has 257 atoms and is 12.2 × 12.2 Å in the plane. It repeats 18 Å of Si and 12 Å of amorphous SiO₂, with no vacuum. In the plane the Si has r²SCAN's lattice constant (a = 5.444 Å). The film is one small, fully bonded network of about 2.2 g/cm³, which stands in for the glass. The channel's atoms with one, two and three bonds to O number 5, 4 and 3 at interface 1, and 3, 4 and 5 at interface 2. The cell is one of 48 networks that were annealed by switching bonds under a model of springs, with six H atoms on chosen sorts of site. The learned potential PET-MAD relaxed the lowest, and r²SCAN chose among eight for a low energy, a clean gap, a small field in the channel and a usual density. The cell was aged until 47 anneals and pushes with PET-MAD proposed nothing that r²SCAN put 0.01 eV lower. r²SCAN then relaxed its atoms and its period. A real interface has many local structures, and this is only one.", "method": "Plane-wave PAW DFT in our DFT code, with waves that fade out about a cutoff of 510 eV and end at 561, the one k-point (¼, ¼, ¼) and 0.01 eV of Gaussian smearing. The meta-GGA r²SCAN and the screened hybrid HSE06 each relaxed all the atoms, at a fixed lattice. The learned potential PET-MAD, which knows no charge, relaxed 74 starts near this site and proposed 32 forms. Rough neutral single points, and then the relaxed states' orbitals, suggested which charges could be stable with the Fermi level between about -1.6 and 2.7 eV on HSE06's scale below. No charge past ±4 was tried, nor past ±2 in a cell that differs from the clean one only by an O atom or an added H. r²SCAN relaxed the likeliest forms, and some that were built by rule, with the charge +1, 0 or −1. In each charge that it held, it also relaxed any new form among the lowest two that another learned potential found from those forms and 32 or more distortions. That search had two rounds, whose starts and forms are counted together, repeats included. The second had more and other distortions, and handed up to twice as many forms to r²SCAN. HSE06 relaxed the lowest of them and further starts, with the charge +1, 0 or −1. Each charge's lowest state was then solved again, in every functional, with a free spin and a search for lower electronic states. A charge counts only if it stays at the defect. Its periodic images are removed by this study's own solution of Komsa and Pasquarello's model, with a Gaussian charge and a fitted dipole between layers of calculated permittivity, lined up at the far atoms. As a check, HSE06 relaxed each state again in a cell of twice the area, without that search. A layer's band edges are calculated apart, in the same functional on a k-mesh, and lined up by the potential at its inner atoms. They are the bulk material's, and lack a thin layer's confinement, though a monolayer's are those of the lone sheet. A crystal's have r²SCAN's shift from spin–orbit coupling, which nothing else has, and a glass's lie in the tails of its bands. No energy has vibrations or temperature.", "known_errors": "Against 10 measured levels of dangling bonds at Si and SiC under SiO₂, HSE06 was 0.58 eV off on average (28% of the gap). That failed our check, as it did no better between like cases than predicting no change. On Si its +1/0 levels were on average 0.31 eV too low (28%), and its 0/−1 levels 0.13 eV too high (12%). On SiC those of a C adatom over a second-layer C, which may not be the measured centre, were 2.01 eV too high (62%). Against 46 measured levels of main-group defects in bulk crystals, placed in the middle of such stacks' channels, HSE06 gave a value for 43, and was 0.13 eV off on average (7% of the gap). That missed our marks, but beat predicting no change between like cases. Against 24 measured levels of transition metals placed likewise, HSE06 was 0.18 eV off on average (13% of the gap). That passed our check. Against 9 measured levels in insulators, which are less surely assigned, HSE06 gave a value for 7, and was 0.54 eV off on average (8% of the insulator's calculated gap), mostly too low. That missed our marks, but beat predicting no change between like cases. Against 36 measured valence offsets at insulators, HSE06 was 0.73 eV off on average (36% of their size), mostly too low. That missed our marks, but beat predicting no change between like cases. HSE06's isotropic hyperfine couplings were a median of 22% from 9 measured ones. That missed our marks, but beat predicting no change between like cases. This stack's HSE06 barrier for holes from Si into amorphous SiO₂, as a mean over its interfaces, is 0.73 eV (16%) under the median of 4 laboratories' measurements. This stack's HSE06 barrier for electrons from the valence edge of Si into amorphous SiO₂, as a mean over its interfaces, is 0.51 eV (12%) under the median of 2 laboratories' measurements. A 4×4 k-mesh moved r²SCAN's formation energies of seven defects by up to 0.03 eV (about 1%) in a stack on Si that is 12 Å wide, and a Si vacancy's by 0.18 eV (about 5%) in one of 11 Å. The search for forms had one round unless the method says two, and it can miss a lower one, above all in a glass. After one round, a harder search put some charge over 0.1 eV lower in r²SCAN in 18 of 70 random defects, by 0.55 eV on average (19% of those formation energies) and up to 1.3. After two, a third round did so in 8 of 50 others, by 0.47 eV on average (23% of those formation energies) and up to 1.0. A state with fewer than two unpaired electrons had our DFT code's light search for lower electronic states, and its standard one lowered none of 180 such states. In 139 defects, VASP's r²SCAN levels on the same structures differed by 0.02 eV on average (0.8% of the first layer's HSE06 gap).", "notes": ["In HSE06 these atoms have left their sites in the clean stack, by up to 2.1 Å: in charge 0 and −1, O256. The energies and levels of such a charge include that rearrangement."], "conventions": "Edges, levels and orbitals count from each functional's own valence edge of Si, where that layer comes nearest to the defect. A formation energy has the Fermi level there, and exchanges atoms with H₂ molecules. Atoms keep their numbers in the clean stack. The near atoms' places count from the defect's centre, with z across the layers. Each is at its periodic image nearest that, so a bond may cross the cell's edge. An IAO charge is an atom's charge in our DFT code's intrinsic atomic orbitals. A distortion includes any shift of whole layers against each other, which so small a cell can exaggerate.", "band_edges_eV": {"HSE06": {"Si": {"valence": 0.0, "conduction": 1.13}, "amorphous SiO₂": {"valence": -3.76, "conduction": 3.71}}, "HISS": {"Si": {"valence": 0.0, "conduction": 1.41}, "amorphous SiO₂": {"valence": -4.24, "conduction": 4.3}}, "TASK": {"Si": {"valence": 0.0, "conduction": 1.0}, "amorphous SiO₂": {"valence": -3.48, "conduction": 5.02}}, "r²SCAN": {"Si": {"valence": 0.0, "conduction": 0.76}, "amorphous SiO₂": {"valence": -3.16, "conduction": 3.2}}, "G₀W₀ from HSE06, in the bulk crystal, on HSE06's scale, with no like correction to the defect's levels": {"known_error": "G₀W₀'s edges aren't shown to be better than the hybrids'. It has no vertex terms or vibrations, its gap of Si is 1.41 eV, or 26% over the 1.12 measured at room temperature, and a start from r²SCAN made seven crystals' gaps 6 to 15% narrower.", "Si": {"valence": -0.55, "conduction": 0.86}}}, "lowest held charges as the Fermi level rises through the gap of Si": {"HSE06": ["+1", "0", "−1"], "HISS": ["+1", "0", "−1"], "TASK": ["+1", "0", "−1"], "r²SCAN": ["+1", "0", "−1"]}, "charge_transition_levels": [{"charges": "+1/0", "eV": {"HSE06": 0.56, "HISS": 0.65, "TASK": 0.29, "r²SCAN": 0.29}, "against Si": {"in the gap": ["HSE06", "HISS", "TASK", "r²SCAN"]}, "in_HSE06": {"both_charges_can_be_the_lowest": true, "mass_weighted_distortion_angstrom_root_u": 10.6, "note": "The two charges differ in their bonds, so the distortion and any relaxation energy include that rebonding, which may have a barrier.", "from the edges of Si, eV": {"over_valence": 0.56, "under_conduction": 0.57}, "from the edges of amorphous SiO₂, eV": {"over_valence": 4.32, "under_conduction": 3.15}, "at the fixed atoms of charge 0": {"vertical_level_eV": -0.13, "relaxation_energy_eV": 0.69}, "eV in a cell of twice the area": 0.51}}, {"charges": "0/−1", "eV": {"HSE06": 0.91, "HISS": 1.23, "TASK": 0.79, "r²SCAN": 0.68}, "against Si": {"in the gap": ["HSE06", "HISS", "TASK", "r²SCAN"]}, "in_HSE06": {"both_charges_can_be_the_lowest": true, "mass_weighted_distortion_angstrom_root_u": 2.9, "from the edges of Si, eV": {"over_valence": 0.91, "under_conduction": 0.22}, "from the edges of amorphous SiO₂, eV": {"over_valence": 4.67, "under_conduction": 2.8}, "at the fixed atoms of charge 0": {"vertical_level_eV": 1.24, "relaxation_energy_eV": 0.33}, "at the fixed atoms of charge −1": {"vertical_level_eV": 0.5, "relaxation_energy_eV": 0.41}, "eV in a cell of twice the area": 0.91}}], "U = E(q+1) + E(q−1) − 2E(q), in eV, by q": {"0": {"HSE06": 0.35, "HISS": 0.59, "TASK": 0.49, "r²SCAN": 0.4}}, "charge_states": [{"charge": "+1", "formation_energy_eV": {"HSE06": 0.14, "HISS": -0.07, "r²SCAN": 0.34}, "in_HSE06": {"net_spin_moment_mu_B": 0, "atoms": [{"atom": "H258", "bonds_angstrom": {"Si120": 1.63, "Si5": 1.666}, "bond_angles_degrees": [152.9], "iao_charge": -0.19}, {"atom": "Si5", "bonds_angstrom": {"O226": 1.584, "O238": 1.595, "H258": 1.666, "Si111": 2.338}, "bond_angles_degrees": [92.3, 103.9, 109.0, 114.4, 116.2, 118.5], "iao_charge": 1.28, "iao_charge_in_the_clean_stack": 1.03}, {"atom": "Si120", "bonds_angstrom": {"H258": 1.63, "O256": 1.644, "Si109": 2.346, "Si107": 2.351}, "bond_angles_degrees": [96.2, 102.3, 109.2, 113.0, 114.5, 119.0], "iao_charge": 0.78, "iao_charge_in_the_clean_stack": 0.48}], "new_bonds_angstrom": {"Si5–H258": 1.67, "Si120–H258": 1.63}, "broken_bonds_angstrom": {"Si5–Si120": 3.2}, "largest_move_of_a_host_atom_angstrom": {"within 5 Å": 0.46, "beyond": 0.19}, "included_correction_for_periodic_images_eV": 0.07, "near_atoms_angstrom": {"O256": [-1.14, 0.7, -0.72], "Si120": [0.27, 1.15, -1.43], "H258": [1.41, 1.33, -0.28], "O215": [0.03, 1.89, 2.28], "Si115": [-2.67, 0.22, -1.31], "Si109": [1.36, -0.56, -2.6], "O183": [0.19, -2.58, 1.6], "Si5": [2.99, 1.41, 0.24], "Si119": [2.05, -2.34, -1.22], "Si166": [0.42, -3.34, 0.15], "O238": [3.35, -0.1, 0.61], "Si133": [-1.53, 2.44, 2.3], "O226": [2.59, 2.18, 1.56], "O234": [-2.59, 1.21, 2.47], "Si106": [-2.2, -1.71, -2.55], "Si153": [1.41, 2.71, 2.52], "Si118": [-1.52, -3.5, -1.2], "Si107": [0.17, 3.3, -2.38], "Si111": [4.57, 2.46, -1.14]}}, "change of HSE06's formation energy in a cell of twice the area, eV": -0.02, "higher_forms_without_the_electronic_search": {"r²SCAN": [{"eV_higher": 0.35, "net_spin_moment_mu_B": 0, "new_bonds_angstrom": {"Si107–O256": 1.65, "Si120–H258": 1.49}, "broken_bonds_angstrom": {"Si107–Si120": 3.12, "Si115–O256": 4.04}}, {"eV_higher": 0.47, "net_spin_moment_mu_B": 0, "new_bonds_angstrom": {"Si119–H258": 1.64, "Si166–H258": 1.63}, "broken_bonds_angstrom": {"Si119–Si166": 3.13}}, {"eV_higher": 0.59, "net_spin_moment_mu_B": 0, "new_bonds_angstrom": {"O238–H258": 0.97}}, {"eV_higher": 0.62, "net_spin_moment_mu_B": 0, "new_bonds_angstrom": {"Si5–Si128": 2.41, "Si131–O238": 1.76, "O238–H258": 0.98}, "broken_bonds_angstrom": {"Si5–O238": 3.44, "Si128–Si131": 3.16}}, {"eV_higher": 0.81, "net_spin_moment_mu_B": 0, "new_bonds_angstrom": {"O183–H258": 0.98}}, {"eV_higher": 0.85, "net_spin_moment_mu_B": 0, "new_bonds_angstrom": {"O183–H258": 0.97}}, {"eV_higher": 1.05, "net_spin_moment_mu_B": 0, "new_bonds_angstrom": {"O191–H258": 0.98}}, {"eV_higher": 1.37, "net_spin_moment_mu_B": 0, "new_bonds_angstrom": {"Si123–O221": 1.66, "Si131–H258": 1.49}, "broken_bonds_angstrom": {"Si122–O221": 4.11, "Si123–Si131": 3.0}}]}}, {"charge": "0", "formation_energy_eV": {"HSE06": 0.7, "HISS": 0.57, "r²SCAN": 0.62}, "in_HSE06": {"net_spin_moment_mu_B": 1, "atoms": [{"atom": "H258", "bonds_angstrom": {"Si120": 1.49}, "iao_charge": -0.1}, {"atom": "Si115", "bonds_angstrom": {"Si105": 2.309, "Si168": 2.326, "Si106": 2.333}, "bond_angles_degrees": [98.8, 112.7, 120.6], "iao_charge": -0.01, "iao_charge_in_the_clean_stack": 0.58}, {"atom": "Si107", "bonds_angstrom": {"O256": 1.642, "Si117": 2.37, "Si100": 2.381, "Si96": 2.384}, "bond_angles_degrees": [98.3, 105.4, 106.0, 115.1, 115.3, 116.6], "iao_charge": 0.57, "iao_charge_in_the_clean_stack": -0.05}, {"atom": "Si120", "bonds_angstrom": {"H258": 1.49, "O256": 1.635, "Si109": 2.287, "Si5": 2.322}, "bond_angles_degrees": [105.1, 107.0, 107.4, 108.4, 111.4, 117.6], "iao_charge": 0.56, "iao_charge_in_the_clean_stack": 0.48}, {"atom": "O256", "bonds_angstrom": {"Si120": 1.635, "Si107": 1.642}, "bond_angles_degrees": [144.7], "iao_charge": -0.9, "iao_charge_in_the_clean_stack": -0.87}], "new_bonds_angstrom": {"Si107–O256": 1.64, "Si120–H258": 1.49}, "broken_bonds_angstrom": {"Si107–Si120": 3.12, "Si115–O256": 3.8}, "largest_move_of_a_host_atom_angstrom": {"within 5 Å": 2.07, "beyond": 0.17}, "hirshfeld_spins": {"Si115": 0.53}, "hyperfine_couplings_MHz": [{"atom": "Si115", "isotope": "Si-29", "isotropic": -284.2, "principal_values": [-416.9, -218.7, -216.9]}, {"atom": "Si94", "isotope": "Si-29", "isotropic": -34.4, "principal_values": [-44.0, -30.2, -29.0]}, {"atom": "Si114", "isotope": "Si-29", "isotropic": -23.5, "principal_values": [-35.4, -18.1, -17.1]}, {"atom": "Si106", "isotope": "Si-29", "isotropic": -7.6, "principal_values": [-13.2, -5.8, -3.8]}], "localised_orbitals": [{"eV": 1.27, "spin": "down", "filling": 0.0, "share_on_the_near_atoms": 0.46, "largest_shares": {"Si115": 0.32}}], "included_correction_for_periodic_images_eV": 0.0, "near_atoms_angstrom": {"H258": [0.0, 0.0, 0.0], "Si120": [0.94, 0.75, -0.88], "O256": [0.27, 2.21, -1.22], "O215": [0.0, 1.93, 2.32], "O183": [0.22, -2.57, 1.6], "Si109": [1.45, -0.61, -2.65], "Si5": [2.93, 1.23, 0.2], "Si115": [-2.93, 0.16, -1.24], "Si166": [0.43, -3.32, 0.13], "Si119": [2.09, -2.35, -1.23], "O226": [2.56, 2.06, 1.54], "O238": [3.62, -0.15, 0.75], "Si133": [-1.55, 2.49, 2.29], "Si106": [-2.2, -1.65, -2.51], "O234": [-2.6, 1.23, 2.46], "Si153": [1.43, 2.69, 2.47], "Si118": [-1.52, -3.46, -1.2], "Si107": [0.14, 3.39, -2.35], "Si105": [-3.42, 2.01, -2.53], "Si168": [-4.91, 0.03, -0.04], "Si96": [-1.58, 2.66, -3.82], "Si117": [-0.46, 5.17, -0.9], "Si100": [2.05, 3.79, -3.71]}}, "change of HSE06's formation energy in a cell of twice the area, eV": -0.07, "higher_forms_without_the_electronic_search": {"r²SCAN": [{"eV_higher": 0.25, "net_spin_moment_mu_B": 1, "new_bonds_angstrom": {"Si120–H258": 1.49}, "broken_bonds_angstrom": {"Si5–Si120": 2.81}}, {"eV_higher": 0.46, "net_spin_moment_mu_B": 1, "new_bonds_angstrom": {"Si5–H258": 1.5}, "broken_bonds_angstrom": {"Si5–Si120": 3.17}}, {"eV_higher": 1.02, "net_spin_moment_mu_B": 1, "new_bonds_angstrom": {"Si119–H258": 1.59}}, {"eV_higher": 1.19, "net_spin_moment_mu_B": 1, "new_bonds_angstrom": {"Si128–H258": 1.47}, "broken_bonds_angstrom": {"Si128–Si131": 3.49}}, {"eV_higher": 1.4, "net_spin_moment_mu_B": 1, "new_bonds_angstrom": {"O238–H258": 0.96}, "broken_bonds_angstrom": {"Si128–O238": 2.78}}]}}, {"charge": "−1", "formation_energy_eV": {"HSE06": 1.61, "HISS": 1.81, "r²SCAN": 1.3}, "in_HSE06": {"net_spin_moment_mu_B": 0, "atoms": [{"atom": "H258", "bonds_angstrom": {"Si120": 1.484}, "iao_charge": -0.09}, {"atom": "Si107", "bonds_angstrom": {"O256": 1.64, "Si117": 2.371, "Si100": 2.383, "Si96": 2.391}, "bond_angles_degrees": [97.9, 107.0, 107.3, 114.7, 114.8, 114.9], "iao_charge": 0.57, "iao_charge_in_the_clean_stack": -0.05}, {"atom": "Si120", "bonds_angstrom": {"H258": 1.484, "O256": 1.636, "Si109": 2.288, "Si5": 2.312}, "bond_angles_degrees": [103.8, 107.4, 108.1, 108.5, 111.0, 117.8], "iao_charge": 0.56, "iao_charge_in_the_clean_stack": 0.48}, {"atom": "Si115", "bonds_angstrom": {"Si105": 2.333, "Si168": 2.362, "Si106": 2.362}, "bond_angles_degrees": [90.2, 101.1, 107.0], "iao_charge": -0.28, "iao_charge_in_the_clean_stack": 0.58}, {"atom": "O256", "bonds_angstrom": {"Si120": 1.636, "Si107": 1.64}, "bond_angles_degrees": [144.5], "iao_charge": -0.89, "iao_charge_in_the_clean_stack": -0.87}], "new_bonds_angstrom": {"Si107–O256": 1.64, "Si120–H258": 1.48}, "broken_bonds_angstrom": {"Si107–Si120": 3.12, "Si115–O256": 3.56}, "largest_move_of_a_host_atom_angstrom": {"within 5 Å": 2.13, "beyond": 0.2}, "localised_orbitals": [{"eV": 0.56, "spin": "both", "filling": 1.0, "share_on_the_near_atoms": 0.54, "largest_shares": {"Si115": 0.37, "Si168": 0.06, "Si106": 0.06}}], "included_correction_for_periodic_images_eV": 0.07, "near_atoms_angstrom": {"H258": [0.12, 0.0, 0.07], "Si120": [0.98, 0.77, -0.87], "O256": [0.34, 2.24, -1.19], "Si115": [-2.63, 0.28, -0.99], "O215": [0.03, 1.92, 2.28], "O183": [0.21, -2.58, 1.6], "Si109": [1.43, -0.6, -2.65], "Si5": [2.98, 1.25, 0.18], "Si166": [0.41, -3.3, 0.11], "Si119": [2.09, -2.34, -1.23], "O226": [2.6, 2.09, 1.52], "Si106": [-2.25, -1.54, -2.46], "Si133": [-1.53, 2.49, 2.26], "O238": [3.65, -0.13, 0.74], "O234": [-2.58, 1.26, 2.5], "Si153": [1.44, 2.69, 2.44], "Si118": [-1.54, -3.4, -1.23], "Si107": [0.13, 3.39, -2.34], "Si105": [-3.41, 1.9, -2.48], "Si168": [-4.81, 0.02, -0.12], "Si96": [-1.61, 2.64, -3.79], "Si117": [-0.47, 5.18, -0.91], "Si100": [2.04, 3.79, -3.7]}}, "change of HSE06's formation energy in a cell of twice the area, eV": -0.07, "higher_forms_without_the_electronic_search": {"HSE06": [{"eV_higher": 0.14, "net_spin_moment_mu_B": 0, "new_bonds_angstrom": {"Si5–H258": 1.48}, "broken_bonds_angstrom": {"Si5–Si111": 3.67}}], "r²SCAN": [{"eV_higher": 0.11, "net_spin_moment_mu_B": 0, "new_bonds_angstrom": {"Si5–H258": 1.48}, "broken_bonds_angstrom": {"Si5–Si111": 3.68}}, {"eV_higher": 0.42, "net_spin_moment_mu_B": 0, "new_bonds_angstrom": {"Si166–H258": 1.55}}, {"eV_higher": 0.49, "net_spin_moment_mu_B": 0, "new_bonds_angstrom": {"Si128–H258": 1.56}}, {"eV_higher": 0.7, "net_spin_moment_mu_B": 0, "new_bonds_angstrom": {"Si131–H258": 1.61}}, {"eV_higher": 0.76, "net_spin_moment_mu_B": 0, "new_bonds_angstrom": {"Si107–O256": 1.66, "Si115–Si120": 2.4, "Si120–H258": 1.49}, "broken_bonds_angstrom": {"Si5–Si120": 3.22, "Si107–Si120": 3.12, "Si115–O256": 3.4}}, {"eV_higher": 1.12, "net_spin_moment_mu_B": 0, "new_bonds_angstrom": {"Si161–H258": 1.51}}, {"eV_higher": 1.68, "net_spin_moment_mu_B": 0, "new_bonds_angstrom": {"Si128–H258": 1.46}, "broken_bonds_angstrom": {"Si128–Si131": 3.74}}]}}], "agreement_of_the_functionals": {"formation_energies_of_one_sign": "2 of 3"}, "run_times": ["r²SCAN relaxation in our DFT code (257 atoms): 65 s on 16 vCPUs (AMD EPYC).", "search of the defect's forms with the learned potential PET-MAD, 2 runs (258 atoms): 423 to 552 s each on 16 vCPUs (Intel Xeon).", "r²SCAN single point with a search for lower states in our DFT code (257 atoms): 113 s on 16 vCPUs (AMD EPYC).", "r²SCAN rough single points on the proposed forms in our DFT code, 8 runs (258 atoms): 114 to 171 s each on 16 vCPUs (AMD EPYC 9755, Intel Xeon 6975P-C).", "r²SCAN relaxation in our DFT code, 38 runs (257 to 258 atoms): 11 to 23 s each on one H100.", "relaxations with a learned potential, and not DFT, 6 runs (258 atoms): 9 to 15 s each on one shared H100.", "r²SCAN single point with a search for lower states in our DFT code, 3 runs (258 atoms): 11 to 13 s each on one H100.", "HSE06 relaxation in our DFT code (257 atoms): 22 s on one H200.", "HSE06 single point with a search for lower states in our DFT code (257 atoms): 37 s on one H200.", "HSE06 relaxation in our DFT code, 7 runs (258 to 515 atoms): 15 to 70 s each on one H100.", "HSE06 single point with a search for lower states in our DFT code, 6 runs (258 atoms): 34 to 38 s each on one H100.", "HISS single point with a search for lower states in our DFT code, 3 runs (258 atoms): 48 to 49 s each on one H100.", "HISS single point with a search for lower states in our DFT code (257 atoms): 46 s on one H200.", "TASK single point with a search for lower states in our DFT code, 3 runs (258 atoms): 12 to 13 s each on one H100.", "TASK single point with a search for lower states in our DFT code (257 atoms): 122 s on 16 vCPUs (AMD EPYC).", "HSE06 relaxation in our DFT code (514 atoms): 777 s on 60 vCPUs (Intel Xeon)."]}